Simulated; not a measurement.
{"step": "CH3C(C)C(C)CH2* → CH2C(C)C(C)CH2* + H*", "face": "RuAl(110)", "about": "Part of a network of reactions for the thermal atomic layer deposition of RuAl on itself. The slab was cut from the crystal at rev-vdW-DF2's lattice (a = 2.993 Å), and is 6.3 Å thick, with its lowest 50% of atoms held and Al and Ru outermost. In rev-vdW-DF2 its surface energy is 42% above that of the lowest face that was tried, (100), at chemical potentials midway between those of the film's equilibria with its two neighbouring solids. In rev-vdW-DF2's tests of this slab with Cl, CO and an adatom, a finer k-mesh than the energies' moved an energy of adsorption by up to 0.007 eV (0.4%), a wider cell (where the site was the same) by 0.01 eV (0.6%), and more held layers by 0.05 eV (2.7%), where the percentages are of those energies' mean size. The clean slab has no moment in rev-vdW-DF2, but r²SCAN+rVV10 has a magnetic state that is 1 meV an atom lower, which isn't used.", "method": "Plane-wave PAW DFT in our DFT code. rev-vdW-DF2 made the structures and vibrations, from starts that learned potentials proposed, and r²SCAN+rVV10, optB88-vdW and RPBE are single points on those structures. optB88-vdW is close kin to rev-vdW-DF2, so their agreement shows little, and RPBE has no dispersion, so it binds large fragments too weakly. A star marks what is adsorbed. Each fragment is alone in its cell on a clean face, where a film that grows is crowded and rough. Energies are electronic, with no zero-point energy unless they say so. The slab is Al32Ru32, with its lowest 32 atoms held, in a cell of 1.01 nm² by 25 Å, with a dipole correction. Its k-mesh is 2×2 shifted for structures and 3×3 for energies, which are extrapolated from a Gaussian smearing of 0.2 eV. Each energy had a search for lower electronic states. rev-vdW-DF2's also tested for a magnet, and the other methods have spin only where it found one. Wavenumbers are with the slab held still, so by the reduced mass the stretch of a bond to one of its atoms is too low, by up to about half where that atom is much the lighter. Reactants and products are each at their lowest found, and apart, from runs that aren't among those timed here. Atoms count as bonded within 1.22 times the sum of their covalent radii plus 0.1 Å, and hollows of different stacking aren't told apart.", "search": "The learned potential PET-MAD began 18 scans and 40 guesses with the bonds half made, and refined the lowest, which it also tried at 24 other places. Another learned potential climbed from 32 copies of the lowest tops. DFT tried 1 of the lowest paths, and a lower one may exist. Moves between sites and conformers are taken to be faster than the step. One calculator jumped between all these structures, which is the likely cause of any warning on its trajectory's energy.", "known_errors": ["Against 15 barriers of small molecules on Ru, Rh, Ir and NiAl, derived from measurements (three are those of functionals that match molecular beams, one of them RPBE), the mean absolute error was 0.41 eV (46% of the mean size) in rev-vdW-DF2, 0.50 (55%) in r²SCAN+rVV10, 0.35 (39%) in optB88-vdW and 0.16 (18%) in RPBE. On average rev-vdW-DF2 put the 7 from the gas 0.56 eV (77%) too low, the 5 splittings on the surface 0.29 eV (31%) too low and the 3 recombinations 0.28 eV (22%) too high. In rev-vdW-DF2, 29 differences between them of over 0.2 eV (0.87 on average) were 58% off, and 86% had the right sign. So rev-vdW-DF2 missed our pass mark (0.2 eV and 25%, with differences under 50% off and 85% right in sign). RPBE met it. Trends between faces are barely tested. No measured case had a halogen, a precursor or a large ligand, or was on Mo or a silicide.", "A random 162 steps were searched again on PET-MAD alone, about three times as hard and from another seed. In rev-vdW-DF2 its top was over 0.1 eV lower (about 14% of a typical barrier) in 24, and that much higher in 11. Only 10 of the lower ones were converged saddles that lead to the products, and those were at most 0.5 eV lower.", "As a test of the program alone, VASP made r²SCAN+rVV10 single points on the same structures for 1099 steps of smaller fragments without spin. Its barriers differed from our DFT code's by a mean 0.004 eV (0.6% of their mean size), and by at most 0.03."], "outcome": "The top is a saddle that was converged on DFT's forces, with a negative curvature along its mode. DFT relaxations from its two sides gave the structures before and after it. Those could stop at 0.05 eV/Å, so either may be a shelf and no true minimum.", "top_above_the_reactants_eV": {"rev-vdW-DF2": 0.67, "r²SCAN+rVV10": 0.6, "optB88-vdW": 0.77, "RPBE": 0.83, "range": "0.23 eV, 32% of their mean size (0.17 eV without RPBE)"}, "reaction_energy_eV": {"rev-vdW-DF2": -0.16, "r²SCAN+rVV10": -0.29, "optB88-vdW": -0.08, "RPBE": 0.02, "range": "0.31 eV, 225% of their mean size (0.21 eV without RPBE)", "signs": "too near zero to tell"}, "rates": {"about": "By transition-state theory, at kT/h over the highest in free energy of the top and the two sides, with no tunnelling, diffusion or count of equivalent paths. Where two fragments meet, a constant is per site, and is to be multiplied by both coverages. The adsorbate's atoms vibrate harmonically on a rigid slab, with imaginary modes and those under 50 cm⁻¹ raised to that, which understates the entropy of what is loosely bound.", "°C": [200, 300, 400], "forward": {"rev-vdW-DF2_zero_point_change_to_the_top_eV": -0.14, "rev-vdW-DF2_prefactor_over_the_top_at_300_°C_per_s": "2.4e+12", "log10_rate_constant_per_s": {"rev-vdW-DF2": [6.7, 7.7, 8.4], "r²SCAN+rVV10": [7.4, 8.3, 8.9], "optB88-vdW": [5.7, 6.9, 7.7], "RPBE": [5.0, 6.3, 7.2], "range": [2.4, 2.0, 1.7], "range_without_RPBE": [1.7, 1.4, 1.2]}}, "backward": {"rev-vdW-DF2_zero_point_change_to_the_top_eV": -0.01, "rev-vdW-DF2_prefactor_over_the_top_at_300_°C_per_s": "8.7e+12", "log10_rate_constant_per_s": {"rev-vdW-DF2": [4.1, 5.7, 6.8], "r²SCAN+rVV10": [3.4, 5.1, 6.3], "optB88-vdW": [4.0, 5.6, 6.7], "RPBE": [4.4, 5.9, 7.0], "range": [1.0, 0.8, 0.7], "range_without_RPBE": [0.7, 0.6, 0.5]}}}, "in_rev-vdW-DF2": {"apart": {"CH3C(C)C(C)CH2*": "C to 1 Al and 2 Ru (×2); C to 1 Ru (×3)", "CH2C(C)C(C)CH2*": "C to 1 Al and 2 Ru (×2); C to 1 Ru (×4)", "H*": "H to 2 Ru"}, "along_the_path": {"before": {"eV_against_the_top_on_the_structures_mesh": -0.7, "parting_C8–H11_Å": 1.1, "bonded": "C to 1 Al and 2 Ru (×2); C to 1 Ru (×3)"}, "top": {"eV_against_the_top_on_the_structures_mesh": 0.0, "parting_C8–H11_Å": 1.39, "bonded": "C to 1 Al and 2 Ru (×2); C to 1 Ru (×3); C to 1 Al and 1 Ru; H to 1 Ru"}, "after": {"eV_against_the_top_on_the_structures_mesh": -0.58, "parting_C8–H11_Å": 2.36, "bonded": "C to 1 Al and 2 Ru (×2); C to 1 Ru (×4); H to 1 Al and 2 Ru"}}, "at_the_top": {"bonds_to_the_slab_Å": {"C1–Ru(s)": [1.89, 2.08], "C1–Al(s)": [2.21], "C2–Ru(s)": [2.28], "C3–Ru(s)": [2.25], "C6–Ru(s)": [2.24], "C6–Al(s)": [2.55], "C7–Ru(s)": [1.88, 2.13], "C7–Al(s)": [2.2], "C8–Ru(s)": [2.3], "H11–Ru(s)": [1.76]}, "own_bonds_Å": {"C1–C2": 1.44, "C2–C3": 1.44, "C2–C6": 1.52, "C6–C7": 1.43, "C6–C8": 1.48, "C8–H11": 1.39}, "bader_charge_e": -1.6, "bader_charges_e": {"C1": -0.7, "C2": -0.08, "C3": -0.13, "C6": -0.1, "C7": -0.69, "C8": -0.08}, "work_function_eV": {"clean": 4.91, "with_it": 4.29}, "d_band_centre_of_the_bonded_atoms_when_clean_eV": -0.83, "largest_move_of_a_slab_atom_Å": 0.35, "wavenumbers_cm-1": "641i 162 208 214 277 303 341 390 411 439 462 504 554 596 647 677 755 864 918 1006 1054 1097 1143 1218 1229 1287 1410 1432 1608 3001 3026 3076 3108", "structure_Å": "C1 0.00 0.00 1.33; C2 -1.20 -0.41 2.01; C3 -1.18 -1.80 2.39; H4 -2.10 -2.28 2.72; H5 -0.27 -2.18 2.86; C6 -2.43 0.48 1.99; C7 -2.42 1.76 1.35; C8 -3.75 0.11 2.53; H9 -3.79 -0.88 3.02; H10 -4.24 0.88 3.12; H11 -4.71 -0.23 1.59; Al(s) -1.28 0.80 -0.27; Ru(s) 1.24 0.71 0.09; Ru(s) -0.53 -1.69 0.24; Ru(s) -3.90 0.65 0.30; Ru(s) -2.24 3.14 0.08"}}, "run_times": ["a search for a fragment's poses with the learned potential PET-MAD (75 atoms): 448 s on 16 vCPUs (AMD EPYC).", "a search for a step's saddles with the learned potential PET-MAD (75 atoms): 419 s on 16 vCPUs (AMD EPYC).", "rev-vdW-DF2 search for a saddle and its ends in our DFT code, with the learned potential PET-MAD choosing the steps (75 atoms): 682 s on 16 vCPUs (Intel Xeon).", "rev-vdW-DF2 relaxation of a slab in our DFT code (64 atoms): 22 s on 16 vCPUs (AMD EPYC).", "rev-vdW-DF2 single point on a slab in our DFT code, with a search for lower electronic states, 3 runs (64 to 75 atoms): 15 to 615 s each on 16 vCPUs (AMD EPYC, Intel Xeon).", "r²SCAN+rVV10 single point on a slab in our DFT code, with a search for lower electronic states, 2 runs (64 to 75 atoms): 202 to 283 s each on 16 vCPUs (Intel Xeon).", "optB88-vdW single point on a slab in our DFT code, with a search for lower electronic states, 2 runs (64 to 75 atoms): 29 to 37 s each on 16 vCPUs (AMD EPYC).", "RPBE single point on a slab in our DFT code, with a search for lower electronic states, 2 runs (64 to 75 atoms): 24 to 25 s each on 16 vCPUs (AMD EPYC).", "searches for saddles and their ends with a learned potential, and not DFT (75 atoms): 19 s on one shared H100.", "rev-vdW-DF2 force constants of an adsorbate by finite differences in our DFT code, 2 runs (75 atoms): 300 to 496 s each on 16 vCPUs (AMD EPYC, Intel Xeon)."]}